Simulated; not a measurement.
{"formula": "La2YZnS5", "space_group": "Cmc2_1", "property": "Bader charges", "method": {"name": "r²SCAN, with Bader's analysis of the density", "program": "our DFT code", "known_error": "In our tests on over 100 crystals, our DFT code's and VASP's mean charges of an element differed by 0.01 e in the median, and by about 0.3 e at most, in perchlorates, where our DFT code's match a calculation with all the electrons."}, "notes": ["Sites are numbered by element in the order of the structure's list, and are given only where an element's atoms differ by 0.05 e or more.", "A Bader charge is not an oxidation state: in a salt it's usually smaller, and in an alloy it also counts how the atoms share the space.", "Our own script averages the atoms' charges, and gives any maximum of the density on a bond between two like atoms of a non-metal or metalloid to those atoms.", "Electrons between the atoms, as in an electride, count as an atom's unless the density has a maximum there."], "values": {"mean_charges_e": {"La": 1.83, "Y": 1.93, "Zn": 0.88, "S": -1.29}, "charges_of_unlike_sites_e": {"S1": -1.12, "S2": -1.39, "S3": -1.36, "S4": -1.39, "S5": -1.21}, "mean_basin_volumes_Å3": {"La": 21.4, "Y": 14.3, "Zn": 12.3, "S": 26.7}}, "structure": {"cell": {"a": 3.935, "b": 16.959, "c": 12.153}, "sites": [["La", "4a", 0, 0.1163, 0], ["La", "4a", 0, 0.1299, 0.3587], ["Y", "4a", 0, 0.1938, 0.6661], ["Zn", "4a", 0, 0.4533, 0.251], ["S", "4a", 0, 0.0329, 0.6534], ["S", "4a", 0, 0.2955, 0.0109], ["S", "4a", 0, 0.3161, 0.3249], ["S", "4a", 0, 0.3525, 0.6775], ["S", "4a", 0, 0.4928, 0.9219]], "relaxed_in": "r²SCAN", "starting_structure": "a calculated one from the Alexandria database"}, "ground_state": {"method": "r²SCAN", "program": "our DFT code", "energy_above_hull_meV_per_atom": 61, "magnetic_order": "none"}, "run_times": {"this_property": ["Our DFT code, r²SCAN single point with Bader charges (18 atoms, 240 k-points): 32 s on 16 vCPUs (AMD EPYC)."]}}